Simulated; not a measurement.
{"material": "amorphous SiO₂/largely crystalline HfO₂ with an oxide layer of 50% Ac and 50% Hg", "family": "dipole layers between amorphous silica and largely crystalline hafnia", "design": {"dopant": "Hg", "codopant": "Ac", "share": 50}, "added_cations_1e14_per_cm2": {"Ac": 3.63, "Hg": 3.63}, "method": "Learned potentials made this structure. NEP89 quenched the two films, and PET-MAD relaxed them, and then, with every mass set to 25 u, melted the middle of the stack at 5000 K, held it at 3200 K for 4.5 ps, cooled it to 1400 K in 9 ps and then to 100 K, and relaxed it. r²SCAN at 500 eV (PAW, Γ point, dipole correction) then relaxed it for up to 12 steps, towards 0.12 eV/Å. Atoms tagged 0 stayed where the potentials put them, and those tagged 2 moved as one body. The undoped stacks' and crystalline oxides' values were calculated beforehand in the DFT code, with the same PAW files. A threshold shift is the vacuum step of a blank, which is the same stack with a layer of HfO₂, less this stack's.", "check_against_measurements": "This method missed its check: for six elements, differences between mean shifts were 0.32 V off, where 0.25 was allowed and predicting no change gives 0.44. That supports a large change's direction, and not its size. The other quantities are unchecked. No measured shift was compared for Ac. No measured shift was compared for Hg.", "limits": "There is no silicon channel, gate metal or fixed charge, and the layer was put at the interface by hand. The potentials have no explicit long-range electrostatics. PET-MAD's energies favour large dipoles more than r²SCAN's do, so it probably exaggerates differences between layers. The slab's free faces can set its gap. The melt's height is fixed by an assumed volume for each oxide, which the added thickness mostly repeats.", "note": "This is one small glass. Its step scatters from glass to glass by 0.6 to 1.2 V, depending on the layer, so only the mean of many is a prediction. A state's shares are as the DFT code divides it among the atoms, and another division would give other shares.", "zero_of_the_shifts": "The blank only adds HfO₂ to HfO₂, which should shift nothing, yet its vacuum step lies 0.26 ± 0.05 V from that of the stack with no layer, for an unknown cause. So the zero of these shifts is unsure by about that much, and those from the blank were mostly more negative than the measured ones.", "r2SCAN": {"vacuum_step_hafnia_less_silica_eV": -0.28, "slab_gap_eV": 2.186, "highest_filled_state_shares": {"O": 0.81, "Si": 0.0, "Hf": 0.02, "Ac": 0.03, "Hg": 0.14}, "lowest_empty_state_shares": {"O": 0.5, "Si": 0.04, "Hf": 0.01, "Ac": 0.01, "Hg": 0.44}, "threshold_shift_V": -1.308, "largest_force_left_eV_per_angstrom": 0.074, "dopants": {"Ac": {"effective_coordination_number": 5.65, "oxygen_bond_angstrom": 2.547, "share_of_its_oxygens_on_Si": 0.32, "share_of_its_oxygens_on_Hf": 0.64}, "Hg": {"effective_coordination_number": 2.32, "oxygen_bond_angstrom": 2.056, "share_of_its_oxygens_on_Si": 0.25, "share_of_its_oxygens_on_Hf": 0.5}}, "Si_O_Si_bridges": 45, "oxygens_on_one_Si": 6, "O_O_bonds": 0}, "structure_from_the_learned_potentials": {"cell_angstrom": [10.5, 10.5, 29.0], "elements": "O Si O O Si O O O O O O O Si Si O O Si Si O O Si O O O O O O Si Si O Si Si O Si Si Si O Si O O O Si Si O O O O O Si Si O O Si Si O O O O O O Si O O O O Si O O O O Si O O O O Hf O O Hf O O O O O O O Hf O O O O O O Hf O O O O Hf O O O Hf Hf O O Hf Hf O O O O O O O O Hf O Hf O Hf Hf O Hf O Hf O Hf O Hf Hf O Hf O O Hf O Hf Hf O O Hf O Hf O O O O Ac O Hg O Hg Ac Ac Hg O O Hg O Ac O", "tags": "111010100010011100000100100111111011000101011111000100100001010010110010122222112211112221212122112212111122211111121222122221212111212122211211111111111111111111", "positions_angstrom": [[3.795, 6.037, 11.893], [2.704, 7.213, 11.826], [10.383, 1.95, 10.736], [10.174, 3.996, 5.093], [4.418, 0.746, 10.459], [6.128, 1.006, 5.57], [5.9, 1.296, 10.211], [4.032, 7.667, 8.194], [0.287, 7.834, 7.408], [8.171, 8.088, 7.758], [4.346, 0.377, 12.092], [9.475, 1.37, 5.484], [5.433, 10.312, 6.465], [3.463, 3.549, 9.325], [9.83, 8.601, 9.798], [8.622, 10.406, 11.24], [9.619, 8.668, 8.158], [2.504, 10.096, 6.726], [2.319, 4.42, 5.471], [2.261, 8.677, 5.924], [0.765, 8.012, 5.864], [6.732, 7.138, 9.715], [1.303, 0.606, 6.353], [10.314, 9.224, 5.253], [8.177, 7.793, 11.735], [5.412, 8.695, 6.147], [7.575, 3.194, 5.394], [4.917, 4.871, 11.713], [4.6, 9.306, 12.711], [4.625, 4.295, 10.187], [6.704, 7.283, 11.307], [8.796, 1.444, 10.755], [10.042, 4.286, 9.758], [4.936, 7.294, 6.89], [0.692, 5.312, 13.224], [0.565, 3.445, 10.676], [6.409, 2.52, 7.697], [6.594, 1.3, 8.758], [6.242, 6.45, 7.337], [3.575, 1.887, 9.627], [8.523, 5.543, 8.316], [9.33, 8.932, 11.344], [10.264, 0.127, 6.137], [8.14, 1.506, 9.278], [1.992, 3.726, 9.987], [3.196, 8.456, 12.789], [1.229, 4.987, 14.668], [5.655, 8.387, 11.87], [9.132, 2.937, 5.801], [0.816, 5.0, 5.725], [6.099, 10.469, 7.948], [2.522, 7.826, 10.32], [6.217, 2.586, 6.072], [9.75, 4.507, 8.19], [0.993, 7.133, 16.798], [9.269, 3.171, 7.405], [0.504, 5.069, 7.323], [4.152, 6.164, 6.013], [0.719, 6.55, 5.16], [4.298, 9.716, 9.963], [3.755, 4.588, 6.244], [4.957, 3.707, 12.782], [2.544, 9.824, 8.318], [3.454, 4.271, 7.808], [10.208, 9.077, 12.668], [7.463, 6.754, 8.33], [0.62, 4.009, 12.201], [8.068, 2.193, 12.024], [3.888, 0.28, 6.324], [4.923, 3.544, 5.745], [3.309, 8.7, 9.193], [9.679, 10.195, 7.6], [1.347, 0.869, 19.791], [2.739, 2.504, 21.887], [0.013, 2.496, 22.082], [4.143, 7.746, 22.377], [2.771, 0.747, 23.838], [8.023, 0.748, 23.839], [10.484, 7.907, 18.342], [3.907, 9.456, 18.347], [0.007, 5.992, 22.086], [8.017, 4.247, 23.853], [1.422, 4.464, 19.423], [3.768, 2.476, 18.253], [1.19, 2.504, 17.796], [6.714, 7.79, 19.904], [9.39, 4.243, 22.378], [2.767, 4.244, 23.848], [0.332, 0.741, 23.897], [3.78, 6.06, 18.148], [2.731, 5.99, 21.89], [9.226, 7.767, 20.223], [7.98, 5.99, 21.892], [8.014, 6.108, 19.718], [7.99, 2.506, 21.892], [0.014, 9.491, 22.079], [9.212, 9.501, 18.234], [3.961, 7.717, 20.234], [1.481, 2.495, 23.47], [8.02, 7.744, 23.843], [1.426, 7.68, 19.744], [5.579, 7.75, 23.907], [5.214, 7.699, 18.528], [10.352, 0.776, 18.24], [9.193, 0.715, 20.21], [8.729, 4.255, 20.204], [4.143, 4.247, 22.377], [6.732, 2.498, 23.474], [5.26, 9.495, 22.086], [5.308, 3.792, 16.255], [5.099, 0.652, 16.586], [6.251, 2.79, 18.761], [6.509, 9.506, 18.04], [3.934, 4.273, 20.188], [10.366, 0.578, 16.215], [0.329, 7.744, 23.902], [4.959, 4.25, 18.211], [5.583, 0.747, 23.9], [9.395, 7.742, 22.375], [5.576, 4.247, 23.906], [7.838, 9.502, 19.745], [4.149, 0.749, 22.374], [2.768, 7.744, 23.845], [6.727, 5.996, 23.478], [5.264, 2.499, 22.085], [7.951, 2.38, 19.767], [5.256, 5.998, 22.091], [2.488, 9.596, 19.761], [2.738, 9.494, 21.889], [2.626, 6.007, 19.822], [6.321, 9.626, 15.95], [1.316, 9.58, 18.002], [1.48, 9.491, 23.47], [5.083, 8.022, 16.453], [7.99, 9.494, 21.89], [2.382, 2.645, 19.686], [0.326, 4.242, 23.904], [9.4, 0.743, 22.372], [6.73, 9.496, 23.472], [3.862, 0.736, 20.229], [9.558, 5.735, 13.302], [1.476, 5.991, 23.474], [2.826, 0.488, 14.778], [5.151, 0.838, 18.612], [6.665, 0.661, 19.963], [5.081, 9.567, 14.209], [1.357, 6.574, 12.43], [9.256, 6.225, 18.114], [9.268, 0.518, 14.237], [6.35, 5.71, 18.566], [8.405, 4.046, 12.785], [9.019, 2.301, 18.114], [8.91, 7.369, 14.329], [0.169, 4.596, 16.87], [2.762, 8.76, 16.034], [7.295, 3.62, 15.921], [8.147, 8.954, 15.246], [7.06, 0.856, 14.876], [2.077, 1.636, 16.197], [9.147, 3.478, 15.227], [4.901, 1.857, 14.372], [6.345, 5.766, 11.842]]}, "structure_after_r2SCAN": {"cell_angstrom": [10.5, 10.5, 29.0], "elements": "O Si O O Si O O O O O O O Si Si O O Si Si O O Si O O O O O O Si Si O Si Si O Si Si Si O Si O O O Si Si O O O O O Si Si O O Si Si O O O O O O Si O O O O Si O O O O Si O O O O Hf O O Hf O O O O O O O Hf O O O O O O Hf O O O O Hf O O O Hf Hf O O Hf Hf O O O O O O O O Hf O Hf O Hf Hf O Hf O Hf O Hf O Hf Hf O Hf O O Hf O Hf Hf O O Hf O Hf O O O O Ac O Hg O Hg Ac Ac Hg O O Hg O Ac O", "tags": "111010100010011100000100100111111011000101011111000100100001010010110010122222112211112221212122112212111122211111121222122221212111212122211211111111111111111111", "positions_angstrom": [[3.894, 6.117, 11.699], [2.728, 7.211, 11.757], [10.482, 1.928, 10.577], [10.174, 3.996, 5.093], [4.414, 0.749, 10.38], [6.128, 1.006, 5.57], [5.912, 1.299, 10.205], [4.032, 7.667, 8.194], [0.287, 7.834, 7.408], [8.171, 8.088, 7.758], [4.257, 0.401, 11.982], [9.475, 1.37, 5.484], [5.433, 10.312, 6.465], [3.516, 3.564, 9.308], [9.864, 8.597, 9.769], [8.732, 10.455, 11.208], [9.619, 8.668, 8.158], [2.504, 10.096, 6.726], [2.319, 4.42, 5.471], [2.261, 8.677, 5.924], [0.765, 8.012, 5.864], [6.734, 7.19, 9.69], [1.303, 0.606, 6.353], [10.314, 9.224, 5.253], [8.215, 7.866, 11.697], [5.412, 8.695, 6.147], [7.575, 3.194, 5.394], [5.005, 4.944, 11.594], [4.58, 9.357, 12.612], [4.729, 4.312, 10.084], [6.746, 7.362, 11.283], [8.88, 1.47, 10.646], [10.099, 4.3, 9.737], [4.936, 7.294, 6.89], [0.748, 5.258, 13.207], [0.623, 3.438, 10.638], [6.409, 2.52, 7.697], [6.594, 1.3, 8.758], [6.242, 6.45, 7.337], [3.615, 1.897, 9.519], [8.523, 5.543, 8.316], [9.408, 8.959, 11.316], [10.264, 0.127, 6.137], [8.16, 1.448, 9.196], [2.077, 3.755, 10.028], [3.209, 8.462, 12.703], [1.332, 4.804, 14.594], [5.687, 8.461, 11.821], [9.132, 2.937, 5.801], [0.816, 5.0, 5.725], [6.099, 10.469, 7.948], [2.471, 7.855, 10.275], [6.217, 2.586, 6.072], [9.75, 4.507, 8.19], [0.785, 7.38, 16.39], [9.269, 3.171, 7.405], [0.504, 5.069, 7.323], [4.152, 6.164, 6.013], [0.719, 6.55, 5.16], [4.342, 9.711, 9.89], [3.755, 4.588, 6.244], [5.026, 3.792, 12.656], [2.544, 9.824, 8.318], [3.454, 4.271, 7.808], [10.348, 9.056, 12.582], [7.463, 6.754, 8.33], [0.601, 3.967, 12.166], [8.166, 2.326, 11.818], [3.888, 0.28, 6.324], [4.923, 3.544, 5.745], [3.308, 8.701, 9.183], [9.679, 10.195, 7.6], [1.283, 1.065, 19.533], [2.653, 2.735, 21.578], [-0.072, 2.726, 21.772], [4.058, 7.976, 22.068], [2.686, 0.978, 23.529], [7.937, 0.978, 23.529], [10.38, 8.124, 17.996], [3.833, 9.631, 18.066], [-0.079, 6.223, 21.777], [7.931, 4.477, 23.543], [1.347, 4.659, 19.114], [3.723, 2.694, 17.964], [1.17, 2.655, 17.528], [6.64, 8.011, 19.64], [9.304, 4.473, 22.068], [2.682, 4.475, 23.538], [0.247, 0.972, 23.587], [3.698, 6.28, 17.842], [2.645, 6.221, 21.581], [9.154, 8.003, 19.919], [7.895, 6.221, 21.582], [7.93, 6.34, 19.424], [7.904, 2.737, 21.582], [-0.072, 9.721, 21.769], [9.121, 9.727, 17.932], [3.865, 7.924, 19.947], [1.395, 2.726, 23.16], [7.934, 7.974, 23.533], [1.344, 7.846, 19.379], [5.493, 7.981, 23.598], [5.151, 7.891, 18.261], [10.296, 0.981, 17.99], [9.119, 0.948, 19.902], [8.658, 4.489, 19.909], [4.058, 4.477, 22.067], [6.646, 2.729, 23.165], [5.174, 9.726, 21.776], [5.219, 4.012, 15.958], [4.992, 0.779, 16.342], [6.207, 3.022, 18.426], [6.439, 9.727, 17.81], [3.859, 4.492, 19.888], [10.298, 0.79, 15.989], [0.243, 7.974, 23.593], [4.881, 4.472, 17.896], [5.497, 0.977, 23.59], [9.309, 7.972, 22.065], [5.49, 4.477, 23.596], [7.765, 9.727, 19.453], [4.063, 0.979, 22.064], [2.682, 7.974, 23.535], [6.641, 6.226, 23.168], [5.179, 2.73, 21.775], [7.885, 2.624, 19.454], [5.171, 6.229, 21.782], [2.412, 9.778, 19.453], [2.652, 9.724, 21.58], [2.549, 6.205, 19.514], [6.322, 9.786, 15.743], [1.232, 9.786, 17.729], [1.394, 9.722, 23.16], [5.104, 8.16, 16.225], [7.904, 9.724, 21.58], [2.329, 2.834, 19.385], [0.24, 4.473, 23.594], [9.314, 0.973, 22.062], [6.644, 9.726, 23.162], [3.785, 0.955, 19.923], [9.672, 5.806, 13.328], [1.39, 6.221, 23.164], [2.646, 0.623, 14.444], [5.087, 1.068, 18.333], [6.606, 0.909, 19.678], [5.021, 9.686, 14.09], [1.457, 6.488, 12.4], [9.132, 6.454, 17.816], [9.207, 0.717, 14.011], [6.266, 5.915, 18.305], [8.402, 4.187, 12.684], [9.013, 2.581, 17.837], [9.065, 7.511, 14.299], [-0.006, 4.672, 16.71], [2.731, 8.933, 15.774], [7.177, 3.753, 15.6], [8.126, 9.098, 15.037], [6.979, 0.99, 14.676], [1.954, 1.799, 15.867], [9.019, 3.49, 14.911], [4.759, 1.955, 14.207], [6.426, 5.83, 11.79]]}, "run_times": ["melt and quench of 2 cells with the learned potential PET-MAD, 64 runs (162 atoms): 2,187 to 12,971 s each on 4 vCPUs (AMD EPYC, Intel Xeon).", "r²SCAN relaxation, 117 runs (162 atoms): 395 to 4,771 s each on 16 vCPUs (AMD EPYC, Intel Xeon).", "HSE06 single point (162 atoms): 1,364 s on 16 vCPUs (AMD EPYC)."]}